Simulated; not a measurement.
{"formula": "NiGa2SnO6", "space_group": "R3", "property": "surface energy and band edges", "of": {"face": "(1 0 -1 1)", "terminations": ["O, with Ga at 0.52 Å, O at 0.95 Å, O at 1.39 Å and Sn at 1.73 Å beneath it as cut", "Ni, with O at 0.37 Å and O at 0.81 Å beneath it as cut"]}, "method": {"name": "r²SCAN+U (U = 2.4 eV on Ni) on a slab", "program": "dft"}, "notes": ["The cut breaks 12.2 Ga–O (1.91 to 2.14 Å) and 12.2 Ni–O (2.06 to 2.11 Å) bonds per nm², for the two new faces together.", "The slab's two sides differ, so its energy and stress are their means, and any pair of numbers is in the order of the terminations.", "With a U, the d or f electrons at a face may have several states, and no other was sought.", "The slab is bare and stoichiometric. A learned potential (PET-OMat) chose its cut.", "The values leave out spin–orbit coupling.", "The remaining notes are on the crystal's structure and ground state.", "In our tests on oxides of divalent Mn or Ni, the gap in r²SCAN with a U was mostly too narrow, by up to 1.8 eV.", "r²SCAN+U can choose the wrong magnetic order, or give one to a crystal that really has none."], "caution": "Some of these results are doubtful; see the notes after them.", "values": {"mean_surface_energy_J_per_m2": null, "ionisation_energy_eV": null, "electron_affinity_eV": null}, "structure": {"cell": {"a": 5.116, "c": 13.731}, "sites": [["Ni", "3a", 0, 0, 0], ["Ga", "3a", 0, 0, 0.2107], ["Ga", "3a", 0, 0, 0.7065], ["Sn", "3a", 0, 0, 0.4978], ["O", "9b", 0.0384, 0.3548, 0.7702], ["O", "9b", 0.0421, 0.6845, 0.2697]], "relaxed_in": "r²SCAN+U (U = 2.4 eV on Ni)", "starting_structure": "a calculated one from the Alexandria database", "slab": {"atoms": 100, "thickness_A": 21.1, "surface_cell": {"a": 5.12, "b": 9.62, "gamma": 90.0}}}, "ground_state": {"method": "r²SCAN+U", "program": "dft", "energy_above_hull_meV_per_atom": 76, "magnetic_order": "antiferromagnetic"}, "notes_on_the_results": {"notes": ["As cut, the slab has an electric field inside, from a polar cut or from charge that passes between its sides, and it wasn't relaxed. Another termination of this face needn't have one. Such a field tilts a slab's levels, and makes its energy depend on its thickness. So its figures are unreliable, and none is given as a value."], "on_the_method": {"known_error": "None applies, since it gives no value."}}, "run_times": {"this_property": ["The learned potential PET-OMat, first guess at the structure, which DFT may not use (20 atoms): 9 s on 4 vCPUs (AMD EPYC).", "The learned potential PET-OMat, screening and relaxations of candidate slabs, 8 runs: from 12 s (at most 96 atoms) to 5.9 min (at most 200 atoms, 7 faces) on 16 vCPUs, summing to 18 min.", "r²SCAN+U single point, 19 runs (spin-polarised): from 26 s (60 atoms, 16 k-points, cell with vacuum) to 17 min (120 atoms, 44 k-points, cell with vacuum) on 16 vCPUs, summing to 75 min.", "r²SCAN+U single point, 5 runs (20 atoms, spin-polarised): from 51 s (48 k-points) to 94 s (90 k-points) on 4 vCPUs (Intel Xeon), summing to 5.8 min.", "r²SCAN+U single point (180 atoms, 33 k-points, spin-polarised, cell with vacuum): 34 min on 32 vCPUs (Intel Xeon).", "r²SCAN+U relaxation in a fixed cell, 2 runs (4 k-points, spin-polarised, cell with vacuum, 6 steps): 83 s (80 atoms) and 3.3 min (120 atoms) on 16 vCPUs.", "r²SCAN+U single point with band energies (120 atoms, 9 k-points, bands at 17 k-points, spin-polarised, cell with vacuum): 10 min on 16 vCPUs (Intel Xeon).", "r²SCAN+U single point with band energies (20 atoms, 32 k-points, bands at 1 k-point, spin-polarised): 22 s on 4 vCPUs (Intel Xeon).", "HSE06 single point with band energies (20 atoms, 32 k-points, bands at 2 k-points, spin-polarised): 87 s on 16 vCPUs (AMD EPYC).", "HSE06 single point (80 atoms, 4 k-points, spin-polarised, cell with vacuum): 3.8 min on 16 vCPUs (AMD EPYC).", "Together these used 49 vCPU-hours.", "These runs were for 7 cuts of its faces together."]}}